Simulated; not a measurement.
{"formula": "Sr3Au4Al4", "space_group": "Immm", "property": "Bader charges", "method": {"name": "r²SCAN, with Bader's analysis of the density", "program": "our DFT code", "known_error": "In our tests on over 100 crystals, our DFT code's and VASP's mean charges of an element differed by 0.01 e in the median, and by about 0.3 e at most, in perchlorates, where our DFT code's match a calculation with all the electrons."}, "notes": ["Sites are numbered by element in the order of the structure's list, and are given only where an element's atoms differ by 0.05 e or more.", "A Bader charge is not an oxidation state: in a salt it's usually smaller, and in an alloy it also counts how the atoms share the space.", "Our own script averages the atoms' charges, and gives any maximum of the density on a bond between two like atoms of a non-metal or metalloid to those atoms.", "Electrons between the atoms, as in an electride, count as an atom's unless the density has a maximum there.", "The values leave out spin–orbit coupling."], "caution": "The crystal's structure or ground state is in some doubt; see the notes after the results.", "values": {"mean_charges_e": {"Sr": 1.36, "Au": -2.26, "Al": 1.24}, "charges_of_unlike_sites_e": {"Sr1": 1.4, "Sr2": 1.34, "Au1": -1.65, "Au2": -2.86}, "mean_basin_volumes_Å3": {"Sr": 18.2, "Au": 35.2, "Al": 12.4}}, "structure": {"cell": {"a": 4.389, "b": 7.473, "c": 14.926}, "sites": [["Sr", "2a", 0, 0, 0], ["Sr", "4j", 0.5, 0, 0.3793], ["Au", "4h", 0, 0.2108, 0.5], ["Au", "4i", 0, 0, 0.2189], ["Al", "8l", 0, 0.3093, 0.3211]], "relaxed_in": "r²SCAN", "starting_structure": "a guess, made by putting other elements into a known structure and scaling its cell"}, "ground_state": {"method": "r²SCAN", "program": "our DFT code", "energy_above_hull_meV_per_atom": 14, "magnetic_order": "none"}, "notes_on_the_results": {"notes": ["The remaining notes are on the crystal's structure and ground state.", "Another structure of this formula, one from Alexandria in space group I-43m, lies 11 meV per atom below the crystal."]}, "run_times": {"this_property": ["Our DFT code, r²SCAN single point with Bader charges (11 atoms, 432 k-points): 11 s on 16 vCPUs (Intel Xeon)."]}}